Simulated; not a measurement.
{"formula": "AlB12C2", "space_group": "Cm", "property": "infrared spectrum", "method": {"name": "r²SCAN, from the harmonic vibrations at Γ and the Born charges, with those charges from Berry phases, and with the electronic permittivity in HSE06", "program": "dft", "known_error": "In our tests of r²SCAN on 200 measured infrared and Raman lines of 41 crystals, half of the frequencies were within 1.6% and nine in ten within 7%, soft ones worst, but no intensity was compared with a measurement; none of those tests was on a magnet."}, "notes": ["In our tests HSE06's electronic permittivity was 5% below the measured one in MnO, and 7 to 25% below PBEsol+U's in four oxides.", "By symmetry, the optical modes are 24A′ + 18A″, seen in both Raman and infrared spectra.", "Only a few kinds of bond are examined in naming a mode's motion, so it may also stretch others.", "The lines are at their harmonic, transverse frequencies. Stability away from Γ wasn't calculated. Intensities are areas, averaged over directions and for a mole of the formula as it's written. A relative one has the largest as 100. Brackets give the direction of the field that is absorbed. Only the main shares of the kinetic energy are given.", "The remaining notes are on the crystal's structure and ground state.", "r²SCAN can choose the wrong magnetic order, or give one to a crystal that really has none."], "caution": "Some of these results are doubtful; see the notes after them.", "values": {"infrared_active_lines": 42, "strongest_line_cm-1": 1111, "its_intensity_km_per_mol": 714, "total_intensity_km_per_mol": 4610, "highest_polar_longitudinal_frequency_cm-1": 1185, "lines": [{"frequency_cm-1": 209, "symmetry": "A″ (∥ b)", "relative_intensity": 63, "raman_active": true, "kinetic_energy": "Al 80%, B 16%"}, {"frequency_cm-1": 273, "symmetry": "A′ (⊥ b)", "relative_intensity": 23, "raman_active": true, "kinetic_energy": "Al 70%, B 17%"}, {"frequency_cm-1": 413, "symmetry": "A′ (⊥ b)", "relative_intensity": 54, "raman_active": true, "kinetic_energy": "B 40%, Al 36%, C 24%"}, {"frequency_cm-1": 468, "symmetry": "A′ (⊥ b)", "relative_intensity": 9, "raman_active": true, "kinetic_energy": "B 71%, C 29%"}, {"frequency_cm-1": 479, "symmetry": "A″ (∥ b)", "relative_intensity": 1, "raman_active": true, "kinetic_energy": "B 86%"}, {"frequency_cm-1": 488, "symmetry": "A″ (∥ b)", "relative_intensity": 0, "raman_active": true, "kinetic_energy": "B 86%"}, {"frequency_cm-1": 498, "symmetry": "A′ (⊥ b)", "relative_intensity": 4, "raman_active": true, "kinetic_energy": "B 93%"}, {"frequency_cm-1": 509, "symmetry": "A″ (∥ b)", "relative_intensity": 3, "raman_active": true, "kinetic_energy": "B 97%"}, {"frequency_cm-1": 525, "symmetry": "A″ (∥ b)", "relative_intensity": 0, "raman_active": true, "kinetic_energy": "B 94%"}, {"frequency_cm-1": 556, "symmetry": "A′ (⊥ b)", "relative_intensity": 26, "raman_active": true, "kinetic_energy": "B 80%, C 16%"}, {"frequency_cm-1": 558, "symmetry": "A″ (∥ b)", "relative_intensity": 2, "raman_active": true, "kinetic_energy": "B 94%"}, {"frequency_cm-1": 580, "symmetry": "A″ (∥ b)", "relative_intensity": 0, "raman_active": true, "kinetic_energy": "B 92%"}, {"frequency_cm-1": 606, "symmetry": "A′ (⊥ b)", "relative_intensity": 5, "raman_active": true, "kinetic_energy": "B 94%"}, {"frequency_cm-1": 609, "symmetry": "A′ (⊥ b)", "relative_intensity": 17, "raman_active": true, "kinetic_energy": "B 49%, C 46%"}, {"frequency_cm-1": 650, "symmetry": "A″ (∥ b)", "relative_intensity": 0, "raman_active": true, "kinetic_energy": "B 95%"}, {"frequency_cm-1": 669, "symmetry": "A′ (⊥ b)", "relative_intensity": 2, "raman_active": true, "kinetic_energy": "B 89%"}, {"frequency_cm-1": 678, "symmetry": "A′ (⊥ b)", "relative_intensity": 19, "raman_active": true, "kinetic_energy": "B 72%, C 18%"}, {"frequency_cm-1": 692, "symmetry": "A′ (⊥ b)", "relative_intensity": 3, "raman_active": true, "kinetic_energy": "B 69%, C 18%"}, {"frequency_cm-1": 701, "symmetry": "A″ (∥ b)", "relative_intensity": 4, "raman_active": true, "kinetic_energy": "B 98%"}, {"frequency_cm-1": 709, "symmetry": "A″ (∥ b)", "relative_intensity": 10, "raman_active": true, "kinetic_energy": "B 99%"}, {"frequency_cm-1": 711, "symmetry": "A′ (⊥ b)", "relative_intensity": 16, "raman_active": true, "kinetic_energy": "B 94%"}, {"frequency_cm-1": 726, "symmetry": "A′ (⊥ b)", "relative_intensity": 51, "raman_active": true, "kinetic_energy": "B 91%"}, {"frequency_cm-1": 734, "symmetry": "A′ (⊥ b)", "relative_intensity": 6, "raman_active": true, "kinetic_energy": "B 97%"}, {"frequency_cm-1": 755, "symmetry": "A″ (∥ b)", "relative_intensity": 0, "raman_active": true, "kinetic_energy": "B 93%"}, {"frequency_cm-1": 762, "symmetry": "A′ (⊥ b)", "relative_intensity": 5, "raman_active": true, "kinetic_energy": "B 64%, C 34%"}, {"frequency_cm-1": 780, "symmetry": "A″ (∥ b)", "relative_intensity": 2, "raman_active": true, "kinetic_energy": "B 99%"}, {"frequency_cm-1": 784, "symmetry": "A′ (⊥ b)", "relative_intensity": 5, "raman_active": true, "kinetic_energy": "B 94%"}, {"frequency_cm-1": 790, "symmetry": "A″ (∥ b)", "relative_intensity": 0, "raman_active": true, "kinetic_energy": "B 89%"}, {"frequency_cm-1": 812, "symmetry": "A′ (⊥ b)", "relative_intensity": 4, "raman_active": true, "kinetic_energy": "B 93%"}, {"frequency_cm-1": 839, "symmetry": "A″ (∥ b)", "relative_intensity": 0, "raman_active": true, "kinetic_energy": "B 91%"}, {"frequency_cm-1": 849, "symmetry": "A″ (∥ b)", "relative_intensity": 2, "raman_active": true, "kinetic_energy": "B 86%"}, {"frequency_cm-1": 865, "symmetry": "A′ (⊥ b)", "relative_intensity": 56, "raman_active": true, "kinetic_energy": "B 83%, C 15%"}, {"frequency_cm-1": 890, "symmetry": "A′ (⊥ b)", "relative_intensity": 1, "raman_active": true, "kinetic_energy": "B 75%, C 23%"}, {"frequency_cm-1": 913, "symmetry": "A′ (⊥ b)", "relative_intensity": 0, "raman_active": true, "kinetic_energy": "B 98%"}, {"frequency_cm-1": 934, "symmetry": "A″ (∥ b)", "relative_intensity": 0, "raman_active": true, "kinetic_energy": "B 93%"}, {"frequency_cm-1": 965, "symmetry": "A′ (⊥ b)", "relative_intensity": 14, "raman_active": true, "kinetic_energy": "B 96%"}, {"frequency_cm-1": 1039, "symmetry": "A′ (⊥ b)", "relative_intensity": 9, "raman_active": true, "kinetic_energy": "B 96%"}, {"frequency_cm-1": 1052, "symmetry": "A′ (⊥ b)", "relative_intensity": 7, "raman_active": true, "kinetic_energy": "B 97%"}, {"frequency_cm-1": 1066, "symmetry": "A″ (∥ b)", "relative_intensity": 14, "raman_active": true, "kinetic_energy": "B 67%, C 32%", "motion": "stretches B–C"}, {"frequency_cm-1": 1111, "symmetry": "A′ (⊥ b)", "relative_intensity": 100, "raman_active": true, "kinetic_energy": "B 60%, C 39%", "motion": "stretches B–C"}, {"frequency_cm-1": 1138, "symmetry": "A″ (∥ b)", "relative_intensity": 96, "raman_active": true, "kinetic_energy": "B 51%, C 49%", "motion": "stretches B–C"}, {"frequency_cm-1": 1184, "symmetry": "A′ (⊥ b)", "relative_intensity": 10, "raman_active": true, "kinetic_energy": "C 54%, B 45%", "motion": "stretches B–C"}]}, "structure": {"cell": {"a": 9.069, "b": 5.619, "c": 5.238, "beta": 120.59}, "sites": [["Al", "2a", 0, 0, 0], ["B", "2a", 0.2217, 0, 0.9607], ["B", "2a", 0.4064, 0, 0.6266], ["B", "2a", 0.4152, 0, 0.9626], ["B", "2a", 0.6026, 0, 0.6141], ["B", "4b", 0.0729, 0.3374, 0.2889], ["B", "4b", 0.2487, 0.1628, 0.3082], ["B", "4b", 0.3444, 0.2561, 0.0981], ["B", "4b", 0.47, 0.2593, 0.4977], ["C", "2a", 0.0351, 0, 0.6713], ["C", "2a", 0.7712, 0, 0.9207]], "relaxed_in": "r²SCAN", "starting_structure": "a guess, made by putting other elements into another crystal's structure, and relaxing or resizing it with learned potentials"}, "ground_state": {"method": "r²SCAN", "program": "dft", "energy_above_hull_meV_per_atom": 0, "magnetic_order": "antiferromagnetic"}, "notes_on_the_results": {"notes": ["The second strongest line, at 1138 cm⁻¹, is 96% as strong as the strongest, so a small error could make them change places.", "The Born charges, as means over directions and each element's atoms, are 2.65 for Al, −0.12 for B and −0.60 for C. A line's dipole needn't follow from the mean Born charges, since their principal values run from 1.47 to 3.53 for Al, from −1.38 to 1.74 for B and from −2.58 to 2.16 for C.", "The remaining notes are on the crystal's structure and ground state.", "In r²SCAN, a gap as narrow as this crystal's is often half the real one, or less."]}, "run_times": {"this_property": ["r²SCAN finite-difference Γ-point phonons with their ground state (30 atoms, 192 k-points, spin-polarised): 13 min on 16 vCPUs (Intel Xeon).", "r²SCAN single point with Berry-phase polarisation, 53 runs (30 atoms, 7×7×7 k-mesh, spin-polarised): 22 to 74 s each on 16 vCPUs (Intel Xeon), summing to 40 min.", "HSE06 single point (30 atoms, 48 k-points, spin-polarised): 48 s on 16 vCPUs (Intel Xeon).", "HSE06 DFPT permittivity and Born charges with their ground state (30 atoms, 48 k-points, 480-point k-mesh for the field's response in a reduced basis, 600-point k-mesh for the sum of the electric susceptibility, 18-point k-mesh for the exact exchange in that response, spin-polarised): 41 min on 32 vCPUs (Intel Xeon).", "Together these used 36 vCPU-hours."]}}